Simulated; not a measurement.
{"formula": "Na2Ta4O11", "space_group": "R-3c", "property": "relaxed structure and ground state", "method": {"name": "r²SCAN", "program": "ABINIT 10.8.3", "in_general": "The crystal is relaxed with density functional theory in ABINIT, a plane-wave PAW code, using r²SCAN, a meta-GGA functional, with spin. DFT starts from a learned potential's guess (PET-MAD or PET-OMat) where that lies near the starting structure, and from the starting structure too where the guess goes far. A few collinear magnetic orders are tried wherever a moment survives, and the relaxation keeps the starting symmetry unless such an order lowers it. All this is at 0 K, for perfectly ordered crystals, without zero-point energy, spin–orbit coupling, a Hubbard U or long-range dispersion forces. ABINIT's PAW files are the JTH set, which was made with PBE.", "caveats": ["With this program's PAW files, the formation energies of some oxides, nitrides and fluorides lay 0.04 to 0.07 eV per atom from another program's in tests."]}, "values": {"volume_Å3_per_atom": 12.02, "density_g_per_cm3": 7.69, "formation_energy_eV_per_atom": -2.99, "band_gap_eV": 4.0, "least_direct_gap_eV": 4.12, "magnetic_order": "none"}, "structure": {"cell": {"a": 6.21, "c": 36.703}, "sites": [["Na", "12c", 0, 0, 0.166], ["Ta", "6b", 0, 0, 0], ["Ta", "18e", 0.3635, 0, 0.25], ["O", "12c", 0, 0, 0.094], ["O", "18e", 0.7516, 0, 0.25], ["O", "36f", 0.031, 0.2771, 0.5307]], "relaxed_in": "r²SCAN", "starting_structure": "a measured one from the Crystallography Open Database", "before_relaxation": {"space_group": "R-3c", "cell": {"a": 6.198, "c": 36.56}, "sites": [["Na", "12c", 0, 0, 0.1676], ["Ta", "6b", 0, 0, 0], ["Ta", "18e", 0.3661, 0, 0.25], ["O", "12c", 0, 0, 0.0939], ["O", "18e", 0.75, 0, 0.25], ["O", "36f", 0.0327, 0.2723, 0.5309]]}}, "measured": ["Measured at 293 K: a = 6.198 Å and c = 36.560 Å (Revue de Chimie Minerale 22, 817, 1985; COD 1518102). The relaxed volume is 0.8% larger. In the measured cell, the relaxed fractional coordinates put every atom within 0.06 Å of its measured place."], "notes_on_the_results": {"notes": ["Relaxed Na₂Ta₄O₁₁: space group R-3c, 34 atoms in the primitive cell, 12.02 Å³ per atom, 7.69 g/cm³", "Neighbours: Na has 7 O (3 at 2.46, 1 at 2.64 and 3 at 2.71 Å). Ta1 has 6 O at 1.98 Å [TaO₆ octahedron]. Ta2 has 7 O (6 at 1.96 to 2.02 and 1 at 2.41 Å) [TaO₇ pentagonal bipyramid]. O1 has 3 Ta at 2.02 Å and 1 Na at 2.64 Å. O2 has 3 Ta (2 at 2.00 and 1 at 2.41 Å, the nearest two 156° apart). O3 has 2 Ta at 1.96 and 1.98 Å (135° apart) and 2 Na at 2.46 and 2.71 Å. The shortest Ta–Ta distance is 3.43 Å, Na–Ta 3.59 Å and Na–Na 3.59 Å.", "Formation energy: −2.990 eV per atom, from bcc Na (space group Im-3m), bcc Ta (space group Im-3m) and O₂ molecules.", "Magnetism: no moments survive from a start with parallel spins.", "Band gap (r²SCAN): 4.00 eV, indirect, from Γ to the zone-boundary point k = (0, 0.5, 1). The least direct gap is 4.12 eV, at the zone-boundary point k = (0, 0.5, 1). Here k is in the reciprocal axes of the conventional cell."]}, "run_times": {"this_calculation": ["The learned potential PET-MAD, first guess at the structure, which DFT may not use (34 atoms): 15 s on 4 vCPUs (AMD EPYC).", "ABINIT, r²SCAN single point, 2 runs (34 atoms): 12 min (16 k-points, spin-polarised, light settings) and 13 min (50 k-points) on 16 vCPUs (Intel Xeon).", "The learned potential PET-OMat, finite-difference Hessian to precondition DFT's relaxation (34 atoms): 10 s on 4 vCPUs (Intel Xeon).", "ABINIT, r²SCAN relaxation (34 atoms, 16 k-points, 2 steps): 17 min on 16 vCPUs (Intel Xeon).", "ABINIT, r²SCAN single point with band energies (34 atoms, 32 k-points, bands at 72 k-points): 23 min on 16 vCPUs (Intel Xeon).", "Together these used 17 vCPU-hours."]}}